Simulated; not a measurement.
{"formula": "AgAu4Ge", "space_group": "Amm2", "property": "electric field gradients and quadrupole couplings", "method": {"name": "r²SCAN", "program": "dft", "known_error": "These runs use's own PAW data, which differ from the ground state's."}, "notes": ["The gradients are for atoms at rest. Vzz is the tensor's principal value of largest size. A coupling is the size of eQVzz/h, for the isotope's tabulated quadrupole moment Q (Stone, IAEA, INDC(NDS)-0833, 2021). A site's number counts its element's sites in the structure's order.", "Spin–orbit coupling is left out, which can move the gradients at and beside Au. In our tests it moved some heavy elements' by next to nothing, and Bi's in Bi₂Se₃ by over half."], "caution": "Some of these results are doubtful; see the notes after them.", "values": {"sites": {"Ag": {"Vzz_1e21_V_per_m2": 2.7, "asymmetry": 0.44}, "Au1": {"Vzz_1e21_V_per_m2": 7.32, "asymmetry": 0.17, "Vzz_axis": "along a", "isotope": "197Au", "quadrupole_coupling_size_MHz": 96.8, "highest_NQR_line_MHz": 48.6}, "Au2": {"Vzz_1e21_V_per_m2": -5.24, "asymmetry": 0.76, "Vzz_axis": "along b (towards a neighbouring Au)", "isotope": "197Au", "quadrupole_coupling_size_MHz": 69.3, "highest_NQR_line_MHz": 37.8}, "Au3": {"Vzz_1e21_V_per_m2": 6.89, "asymmetry": 0.4, "Vzz_axis": "along c", "isotope": "197Au", "quadrupole_coupling_size_MHz": 91.2, "highest_NQR_line_MHz": 46.8}, "Au4": {"Vzz_1e21_V_per_m2": -2.54, "asymmetry": 0.37, "Vzz_axis": "along b (towards a neighbouring Au)", "isotope": "197Au", "quadrupole_coupling_size_MHz": 33.6, "highest_NQR_line_MHz": 17.2}, "Ge": {"Vzz_1e21_V_per_m2": -1.54, "asymmetry": 0.78, "isotope": "73Ge", "quadrupole_coupling_size_MHz": 7.29, "highest_NQR_line_MHz": 1.15}}}, "structure": {"cell": {"a": 4.831, "b": 2.886, "c": 15.179}, "sites": [["Ag", "2a", 0, 0, 0], ["Au", "2a", 0, 0, 0.333], ["Au", "2a", 0, 0, 0.6658], ["Au", "2b", 0.5, 0, 0.1098], ["Au", "2b", 0.5, 0, 0.4428], ["Ge", "2b", 0.5, 0, 0.7794]], "relaxed_in": "r²SCAN", "starting_structure": "a calculated one from the Alexandria database"}, "ground_state": {"method": "r²SCAN", "program": "dft", "energy_above_hull_meV_per_atom": 103, "magnetic_order": "none"}, "notes_on_the_results": {"notes": ["By Löwdin's projections in the DFT code, Au1's d orbitals hold 9.71 electrons, and dxy + dx²−y² − (dxz + dyz)/2 − dz² is +0.04, with z along the axis of Vzz; Au2's d orbitals hold 9.76 electrons, and dxy + dx²−y² − (dxz + dyz)/2 − dz² is −0.01, with z along the axis of Vzz; Au3's d orbitals hold 9.75 electrons, and dxy + dx²−y² − (dxz + dyz)/2 − dz² is +0.02, with z along the axis of Vzz. These counts move charge from anions to cations, so they compare only between sites with like neighbours, and to about 0.03 electron. A positive imbalance makes Vzz more positive, but uneven p orbitals, which aren't counted, often outweigh it.", "The gradient at Au1, Au2, Au3 and Au4 is less sure than the known error says. Those of linear gold(I) were 11 to 38% too small, and those of square-planar gold(III) up to 1.9 mm/s off, most of all where the measured one is near zero.", "At Ag and Ge, a coarser mesh of k-points may change the gradient by up to a quarter, or by 0.04 × 10²¹ V/m² where it is small."]}, "run_times": {"this_property": ["r²SCAN single point with electric field gradients (6 atoms, 3,840 k-points): 2.4 min on 4 vCPUs (Intel Xeon).", "r²SCAN single point with electric field gradients on a coarser k-mesh as a check (6 atoms, 1,800 k-points): 36 s on 4 vCPUs (Intel Xeon).", "r²SCAN single point (6 atoms, 800 k-points): 67 s on 4 vCPUs (Intel Xeon).", "Together these used 16 vCPU-minutes."]}}